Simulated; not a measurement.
{"formula": "C2H3ON5", "space_group": "P2_1/m", "property": "relaxed structure and formation energy", "method": {"name": "r²SCAN+rVV10", "program": "dft", "known_error": "On molecular and organic crystals with hydrogen in our tests, none with a Hubbard U, it put 14 formation energies 0.1 eV per atom below their measured enthalpies, and made volumes 5% too small, on average. Its competing phases and elements may have used any of our builds. Put on one zero, their energies agreed within 0.13 meV per atom in nine of ten, but about one magnetic run in fifty ended in another state."}, "notes": ["The hull is built from a list of measured and predicted phases of these elements, in the same method. Most of those were relaxed by a learned potential and then loosely by DFT, which in a few left the potential's cell as it was.", "The formation energy leaves out zero-point energy, which matters with so much hydrogen, and in our tests those of compounds rich in N–H bonds lay 0.06 to 0.19 eV per atom below their measured enthalpies.", "The cohesive energy is relative to free atoms, and not to free molecules.", "An organic compound can lie far above the hull and still keep, since its bonds change only over high barriers.", "A label such as C1 counts that element's sites, in the structure's order.", "The formation energy is relative to graphite, H₂ molecules, O₂ molecules and N₂ molecules.", "Our list of phases has no other structure of this formula, so none was compared.", "In a crystal of molecules, the gap in r²SCAN+rVV10 was typically 35 to 45% narrower than by G₀W₀ in our tests."], "structure": {"cell": {"a": 4.953, "b": 5.886, "c": 7.16, "beta": 100.1}, "sites": [["C", "2e", 0.1524, 0.25, 0.0011], ["C", "2e", 0.1504, 0.25, 0.7935], ["H", "2e", 0.3906, 0.25, 0.2576], ["H", "2e", 0.5753, 0.25, 0.0687], ["H", "2e", 0.7125, 0.25, 0.6998], ["O", "2e", 0.9284, 0.25, 0.0543], ["N", "2e", 0.2281, 0.25, 0.51], ["N", "2e", 0.351, 0.25, 0.6935], ["N", "2e", 0.393, 0.25, 0.1157], ["N", "2e", 0.913, 0.25, 0.6719], ["N", "2e", 0.9634, 0.25, 0.4959]], "relaxed_in": "r²SCAN+rVV10", "before_relaxation": {"source": "a calculated one from the Materials Cloud three-dimensional crystals database, as copied in the data set Massive Atomic Diversity", "space_group": "P2_1/m", "cell": {"a": 4.902, "b": 6.227, "c": 7.179, "beta": 98.49}, "sites": [["C", "2e", 0.1491, 0.25, 0.0045], ["C", "2e", 0.156, 0.25, 0.7982], ["H", "2e", 0.3726, 0.25, 0.2636], ["H", "2e", 0.5764, 0.25, 0.0765], ["H", "2e", 0.7098, 0.25, 0.707], ["O", "2e", 0.9168, 0.25, 0.0548], ["N", "2e", 0.2414, 0.25, 0.5148], ["N", "2e", 0.361, 0.25, 0.6959], ["N", "2e", 0.3851, 0.25, 0.1209], ["N", "2e", 0.9189, 0.25, 0.6785], ["N", "2e", 0.9743, 0.25, 0.5035]]}}, "values": {"formation_energy_eV_per_atom": -0.156, "energy_above_hull_meV_per_atom": 226, "cohesive_energy_eV_per_atom": 4.63, "band_gap_eV": 3.99, "gap_is_direct": false, "least_direct_gap_eV": 4.09, "density_g_per_cm3": 1.83, "volume_Å3_per_atom": 9.34, "magnetic_order": "none", "dimensions_of_bonding": 0, "is_polar": false, "nearest_neighbours_Å": {"H–N": 1.02, "C–O": 1.23, "N–N": 1.3, "C–N": 1.32}, "neighbours": {"C1": "1 O at 1.23 Å, 1 N at 1.32 Å (O–C–N 125°) and 1 C at 1.48 Å", "C2": "2 N at 1.32 and 1.33 Å (108° apart) and 1 C at 1.48 Å", "H1": "1 N at 1.02 Å, facing 1 N at 2.10 Å (N–H···N 159°)", "H2": "1 N at 1.02 Å, facing 1 O at 1.77 Å (N–H···O 164°)", "H3": "1 N at 1.05 Å, facing 1 N at 1.78 Å (N–H···N 168°)", "O": "1 C at 1.23 Å", "N1 and N5": "2 N at 1.30 to 1.35 Å (106 to 111° apart)", "N2": "1 C at 1.32 Å and 1 N at 1.35 Å (C–N–N 106°)", "N3": "2 H at 1.02 Å (120° apart) and 1 C at 1.32 Å", "N4": "1 H at 1.05 Å, 1 N at 1.33 Å and 1 C at 1.33 Å (N–N–C 109°)"}, "lowest_mixture_of_other_formulas": [{"formula": "NH4CH2O2N", "space_group": "Ibam", "share_of_atoms": 0.5, "formation_energy_eV_per_atom": -0.731, "structure_is_from": "the Materials Project"}, {"formula": "N2", "space_group": "P4_2/mnm", "share_of_atoms": 0.364, "formation_energy_eV_per_atom": -0.047, "structure_is_from": "the Materials Project"}, {"formula": "C", "share_of_atoms": 0.136}], "energy_above_that_mixture_meV_per_atom": 226}, "notes_on_the_results": {"notes": ["DFT reaches this structure both by itself and after a learned potential has taken the relaxation's first steps. No distortion of lower symmetry was looked for, except any that an order of spins or orbitals brings, so the crystal may be unstable against one.", "The strongest bonds, judged by their lengths, form separate C₂H₃ON₅ groups, and the shortest contact between those is H–O at 1.77 Å. Between atoms other than H it is O–N at 2.76 Å.", "No moments survive from a start with parallel spins.", "The band gap is indirect, from the zone-boundary point k = (0, 0.5, 0) to a point near k = (0, 0.17, 0.5). The least direct gap lies at a point near k = (0, 0.3, 0.5). Here k is in the reciprocal axes of the conventional cell."]}, "run_times": {"relaxation_and_ground_state": ["The learned potential PET-MAD, first guess at the structure, which DFT may not use (22 atoms): 15 s on 4 vCPUs (Intel Xeon).", "r²SCAN+rVV10 single point, 2 runs (22 atoms, 40 k-points, spin-polarised): 5 s each on 16 vCPUs (AMD EPYC).", "r²SCAN+rVV10 relaxation, 4 runs (22 atoms): from 6 s (36 k-points, 9 steps) to 14 s (40 k-points, 13 steps) on 16 vCPUs, summing to 41 s.", "r²SCAN+rVV10 single point with band energies, 2 runs (22 atoms, 40 k-points): 6 s (bands at 121 k-points) and 7 s (bands at 54 k-points) on 16 vCPUs.", "Together these used 18 vCPU-minutes."]}}